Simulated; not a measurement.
{"formula": "FeSn4", "space_group": "I4/mmm", "property": "relaxed structure and formation energy", "method": {"name": "r²SCAN", "program": "dft", "known_error": "On magnetic metals in our tests, it missed measured formation enthalpies by 0.08 eV per atom and volumes by 2% on average. Its competing phases and elements may have used any of our builds. Put on one zero, their energies agreed within 0.13 meV per atom in nine of ten, but about one magnetic run in fifty ended in another state."}, "notes": ["A learned potential took the relaxation's first steps, and DFT finished it. No distortion of lower symmetry was looked for, except any that an order of spins or orbitals brings, so the crystal may be unstable against one.", "The values with spin–orbit coupling rest on a further run, with no atom moved and the spins started along c. All the others leave it out.", "The hull is built from a list of measured and predicted phases of these elements, in the same method. Most of those were relaxed by a learned potential and then loosely by DFT, which in a few left the potential's cell as it was.", "In our tests the cohesive energies of 22 transition metals missed by 0.4 eV per atom on average, and a compound carries its elements' errors in proportion.", "The states at the Fermi level are averaged over about 0.1 eV.", "The formation energy is relative to ferromagnetic bcc Fe and grey Sn.", "Our list of phases has no other structure of this formula, so none was compared.", "r²SCAN puts the magnetic metals Cr, Fe and Co too low in energy beside many of their compounds, so one that has been made can seem unstable, most of all where that element is among its competing phases. In our tests, the formation energies of CoSb, Co₂P, Zr₂Co, HfCo₂, FeGe, FeSi and Cr₃Si lay about 0.1 to 0.2 eV per atom above measured ones, but those of Pt's alloys with Cr or Fe (CrPt₃, FePt, FePt₃ and Fe₃Pt) lay about as far below. r²SCAN puts grey tin, the reference for Sn, about 0.1 eV per atom too far below white tin, the metal (against the real difference in Mehl et al., arXiv:2010.07168). So a metal's formation energy can be about 0.1 eV too high for each Sn atom, as our fit to measured intermetallics also finds, with a wide scatter. That changes its energy above the hull only where elemental Sn is a competing phase.", "r²SCAN can give a metal moments that are too large, or that the real one lacks, and can choose the wrong order."], "caution": "Some of these results are doubtful; see the notes after them.", "values": {"formation_energy_eV_per_atom": 0.153, "energy_above_hull_meV_per_atom": 153, "cohesive_energy_eV_per_atom": 3.39, "band_gap_eV": 0.0, "states_at_fermi_level_per_eV_per_atom": 0.37, "unenhanced_sommerfeld_coefficient_mJ_per_K2_per_mol_of_atoms": 0.86, "density_g_per_cm3": 7.34, "volume_Å3_per_atom": 24.02, "magnetic_order": "ferromagnetic", "kind_of_order_is_decided_in_this_method": false, "net_moment_μB_per_formula_unit": 1.8, "formation_energy_with_spin_orbit_eV_per_atom": 0.155, "band_gap_with_spin_orbit_eV": 0.0, "states_at_fermi_level_with_spin_orbit_per_eV_per_atom": 0.4, "dimensions_of_bonding": 3, "is_polar": false, "nearest_neighbours_Å": {"Fe–Sn": 2.73}, "neighbours": {"Fe": "8 Sn at 2.73 Å [cube]", "Sn": "2 Fe at 2.73 Å and 6 Sn (1 at 2.95, 4 at 3.13 and 1 at 3.19 Å)"}, "lowest_mixture_of_other_formulas": [{"formula": "Sn", "share_of_atoms": 0.8}, {"formula": "Fe", "share_of_atoms": 0.2}], "energy_above_that_mixture_meV_per_atom": 153}, "structure": {"cell": {"a": 4.421, "c": 12.288}, "sites": [["Fe", "2a", 0, 0, 0], ["Sn", "8g", 0, 0.5, 0.1299]], "relaxed_in": "r²SCAN", "before_relaxation": {"source": "a calculated one from the Alexandria database", "space_group": "Ccce", "origin_choice": 2, "cell": {"a": 6.199, "b": 11.996, "c": 6.198}, "sites": [["Fe", "4a", 0, 0.25, 0.25], ["Sn", "16i", 0.2174, 0.1232, 0.5335]]}}, "notes_on_the_results": {"notes": ["The crystal's relaxation began in space group Ccce with 10 atoms in the primitive cell, and ended within 0.03 Å of the higher symmetry of space group I4/mmm.", "The magnetic order is undecided, since the lowest states are too close to rank with confidence."]}, "run_times": {"relaxation_and_ground_state": ["The learned potential PET-OMat, first guess at the structure, which DFT may not use (10 atoms): 11 s on 4 vCPUs (AMD EPYC).", "r²SCAN single point, 7 runs: from 12 s (10 atoms, 200 k-points, light settings) to 34 s (5 atoms, 720 k-points, spin-polarised) on 4 vCPUs, summing to 2.6 min.", "r²SCAN single point, 17 runs (spin-polarised): from 8 s (10 atoms, 240 k-points, light settings) to 91 s (40 atoms, 72 k-points, light settings) on 16 vCPUs (AMD EPYC), summing to 6.2 min.", "r²SCAN relaxation, 6 runs (10 atoms): from 7 s (144 k-points, 6 steps) to 46 s (144 k-points, spin-polarised, 7 steps) on 16 vCPUs (AMD EPYC), summing to 2.0 min.", "r²SCAN single point with band energies (5 atoms, 720 k-points, bands at 305 k-points, spin-polarised): 20 s on 16 vCPUs (AMD EPYC).", "r²SCAN single point with density of states (5 atoms, 147 k-points, 1,176-point k-mesh for the density of states, spin-polarised): 9 s on 16 vCPUs (AMD EPYC).", "r²SCAN+SOC single point with density of states (5 atoms, 147 k-points, 1,176-point k-mesh for the density of states): 22 s on 16 vCPUs (AMD EPYC).", "Together these used 2.6 vCPU-hours."]}}